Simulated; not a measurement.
{"formula": "Cu2NiSn", "space_group": "Fm-3m", "property": "relaxed structure and ground state", "method": {"name": "r²SCAN0", "program": "dft", "in_general": "The crystal is relaxed with density functional theory in a plane-wave PAW code, using r²SCAN0, a hybrid of r²SCAN with a quarter of exact exchange, with spin. DFT starts from a learned potential's guess (PET-MAD or PET-OMat) where that lies near the starting structure, and from the starting structure too where the guess goes far. A few collinear magnetic orders are tried wherever a moment survives, and the relaxation keeps the starting symmetry unless such an order lowers it. All this is at 0 K, for perfectly ordered crystals, without zero-point energy, spin–orbit coupling, a Hubbard U or long-range dispersion forces. Here r²SCAN relaxes each crystal first and searches its magnetic orders. r²SCAN0 then relaxes it again on a coarser k-mesh, and its energy is corrected to the usual mesh by the change that r²SCAN shows between the two. In HSE06, where we tested it, that leaves an error of about 2 meV per atom in an insulator, and up to 20 in a metal. Where both functionals give a crystal no moments and a gap of over 0.15 eV, and r²SCAN shows that the coarser mesh displaces its structure, that is corrected in the same way.", "caveats": ["Elemental Ni's magnetic order and energy are in doubt, since its d orbitals have several states. In our tests in HSE06, a ferromagnet of lower symmetry lay 0.05 eV per atom below the cubic one that was compared."]}, "notes": ["r²SCAN0 began from r²SCAN's result, and ran on a coarser k-mesh. Its energy is corrected to the usual mesh by the change that r²SCAN shows between the two, which in a metal leaves it uncertain by 5 to 20 meV per atom.", "Elemental Ni's magnetic order and energy are in doubt, since its d orbitals have several states. In our tests in HSE06, a ferromagnet of lower symmetry lay 0.05 eV per atom below the cubic one that was compared."], "values": {"volume_Å3_per_atom": 13.4, "density_g_per_cm3": 9.43, "formation_energy_eV_per_atom": 0.075, "band_gap_eV": 0.0, "magnetic_order": "none"}, "structure": {"cell": {"a": 5.985}, "sites": [["Cu", "8c", 0.25, 0.25, 0.25], ["Ni", "4a", 0, 0, 0], ["Sn", "4b", 0.5, 0.5, 0.5]], "relaxed_in": "r²SCAN0", "starting_structure": "a calculated one from the Materials Project", "before_relaxation": {"space_group": "Fm-3m", "cell": {"a": 6.051}, "sites": [["Cu", "8c", 0.25, 0.25, 0.25], ["Ni", "4a", 0, 0, 0], ["Sn", "4b", 0.5, 0.5, 0.5]]}}, "notes_on_the_results": {"notes": ["Relaxed Cu₂NiSn: space group Fm-3m, 4 atoms in the primitive cell, 13.40 Å³ per atom, 9.43 g/cm³", "Neighbours: Cu has 4 Sn at 2.59 Å, 4 Ni at 2.59 Å and 6 Cu at 2.99 Å. Ni has 8 Cu at 2.59 Å and 6 Sn at 2.99 Å. Sn has 8 Cu at 2.59 Å and 6 Ni at 2.99 Å.", "Formation energy: 0.075 eV per atom, from fcc Cu (space group Fm-3m), fcc Ni (space group Fm-3m, antiferromagnetic in the lowest state that our search found in r²SCAN0, unlike the real metal) and grey Sn (space group Fd-3m).", "Magnetism: no moments. No lower state with moments came from a search in r²SCAN, or from a start with high spins in r²SCAN0.", "r²SCAN had relaxed the crystal to 13.49 Å³ per atom.", "Band gap (r²SCAN0): none, so it is a metal."]}, "run_times": {"this_calculation": ["The learned potential PET-OMat, first guess at the structure, which DFT may not use (4 atoms): 7 s on 4 vCPUs (Intel Xeon).", "r²SCAN single point, 10 runs: from 2 s (4 atoms, 432 k-points) to 8 s (8 atoms, 432 k-points, spin-polarised, light settings) on 4 vCPUs (AMD EPYC), summing to 41 s.", "r²SCAN relaxation, 2 runs (4 atoms): 4 s (9×9×9 k-mesh, 5 steps) and 7 s (16×16×16 k-mesh, 4 steps) on 4 vCPUs (AMD EPYC).", "r²SCAN0 single point, 3 runs (4 atoms, 432 k-points): from 28 s to 2.2 min (spin-polarised) on 16 vCPUs, summing to 3.8 min.", "r²SCAN0 relaxation (4 atoms, 432 k-points, 4 steps): 96 s on 16 vCPUs (AMD EPYC).", "Together these used 90 vCPU-minutes."]}}